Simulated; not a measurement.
{"formula": "MnCu5Ge2", "space_group": "P4/mmm", "property": "Bader charges", "method": {"name": "r²SCAN, with Bader's analysis of the density", "program": "our DFT code", "known_error": "In our tests on over 100 crystals, our DFT code's and VASP's mean charges of an element differed by 0.01 e in the median, and by about 0.3 e at most, in perchlorates, where our DFT code's match a calculation with all the electrons."}, "notes": ["Sites are numbered by element in the order of the structure's list, and are given only where an element's atoms differ by 0.05 e or more.", "A Bader charge is not an oxidation state: in a salt it's usually smaller, and in an alloy it also counts how the atoms share the space.", "Our own script averages the atoms' charges, and gives any maximum of the density on a bond between two like atoms of a non-metal or metalloid to those atoms.", "Electrons between the atoms, as in an electride, count as an atom's unless the density has a maximum there.", "The remaining notes are on the crystal's structure and ground state.", "r²SCAN can give a metal moments that are too large, or that the real one lacks, and can choose the wrong order."], "caution": "The crystal's structure or ground state is in some doubt; see the notes after the results.", "structure": {"cell": {"a": 3.697, "c": 7.464}, "sites": [["Mn", "1a", 0, 0, 0], ["Cu", "1d", 0.5, 0.5, 0.5], ["Cu", "4i", 0, 0.5, 0.2577], ["Ge", "1b", 0, 0, 0.5], ["Ge", "1c", 0.5, 0.5, 0]], "relaxed_in": "r²SCAN", "starting_structure": "a calculated one from the Open Quantum Materials Database"}, "values": {"mean_charges_e": {"Mn": 0.66, "Cu": -0.03, "Ge": -0.26}, "charges_of_unlike_sites_e": {"Cu1": 0.03, "Cu2": -0.04, "Ge1": -0.12, "Ge2": -0.4}, "mean_basin_volumes_Å3": {"Mn": 11.2, "Cu": 11.9, "Ge": 15.6}}, "ground_state": {"method": "r²SCAN", "program": "our DFT code", "energy_above_hull_meV_per_atom": 57, "magnetic_order": "antiferromagnetic"}, "notes_on_the_results": {"notes": ["The remaining notes are on the crystal's structure and ground state.", "The crystal's relaxation moved far from the starting structure.", "In its magnetic order, a distortion shifts atoms by up to 0.02 Å, which is averaged out in the structure that is given."]}, "run_times": {"this_property": ["Our DFT code, r²SCAN single point with Bader charges (32 atoms, 242 k-points, spin-polarised): 5.3 min on 16 vCPUs (Intel Xeon)."]}}